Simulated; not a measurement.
{"formula": "Sc6Ru7Ga16", "space_group": "Fm-3m", "property": "Bader charges", "method": {"name": "r²SCAN, with Bader's analysis of the density", "program": "our DFT code", "known_error": "In our tests on over 100 crystals, our DFT code's and VASP's mean charges of an element differed by 0.01 e in the median, and by about 0.3 e at most, in perchlorates, where our DFT code's match a calculation with all the electrons."}, "notes": ["Sites are numbered by element in the order of the structure's list, and are given only where an element's atoms differ by 0.05 e or more.", "A Bader charge is not an oxidation state: in a salt it's usually smaller, and in an alloy it also counts how the atoms share the space.", "Our own script averages the atoms' charges, and gives any maximum of the density on a bond between two like atoms of a non-metal or metalloid to those atoms.", "Electrons between the atoms, as in an electride, count as an atom's unless the density has a maximum there."], "values": {"mean_charges_e": {"Sc": 1.51, "Ru": -1.17, "Ga": -0.05}, "charges_of_unlike_sites_e": {"Ru1": -1.05, "Ru2": -1.19, "Ga1": 0.06, "Ga2": -0.17}, "mean_basin_volumes_Å3": {"Sc": 11.9, "Ru": 20.1, "Ga": 16.0}}, "structure": {"cell": {"a": 12.328}, "sites": [["Sc", "24e", 0.2741, 0, 0], ["Ru", "4a", 0, 0, 0], ["Ru", "24d", 0, 0.25, 0.25], ["Ga", "32f", 0.125, 0.125, 0.125], ["Ga", "32f", 0.3455, 0.3455, 0.3455]], "relaxed_in": "r²SCAN", "starting_structure": "a calculated one from the Materials Project"}, "ground_state": {"method": "r²SCAN", "program": "our DFT code", "energy_above_hull_meV_per_atom": 46, "magnetic_order": "none"}, "run_times": {"this_property": ["Our DFT code, r²SCAN single point with Bader charges (29 atoms, 6×6×6 k-mesh): 34 s on 16 vCPUs (AMD EPYC)."]}}